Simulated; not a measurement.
{"formula": "WFeNi14", "space_group": "P4/mmm", "property": "magnetic ground state among collinear orders", "method": {"name": "r²SCAN", "program": "dft", "known_error": "On metals of V to Ni other than oxides and halides in our tests, it told rightly whether a magnet has a net moment or is an antiferromagnet in 82 of 96, made strong magnets' net moments 14% too large on average, and gave moments to 13 of 22 that have no magnetic order. Its competing phases and elements may have used any of our builds. Put on one zero, their energies agreed within 0.13 meV per atom in nine of ten, but about one magnetic run in fifty ended in another state."}, "notes": ["The moments are spins alone, and a site's is that within a sphere whose radius is about 0.4 of its atom's shortest bond.", "A label such as Ni1 counts that element's sites, in the structure's order.", "The values with spin–orbit coupling rest on a further run, with no atom moved and the spins started along c. All the others leave it out.", "Moments that are too large can reverse the polarisation's sign, as they do in iron.", "r²SCAN puts the magnetic metals Cr, Fe and Co too low in energy beside many of their compounds, so one that has been made can seem unstable, most of all where that element is among its competing phases.", "In our tests r²SCAN made most magnetic metals' net moments too large, a few by over half. A weak moment can be several times too large, and even a large one may not be real."], "caution": "Some of these results are doubtful; see the notes after them.", "structure": {"cell": {"a": 4.99, "c": 7.007}, "sites": [["W", "1a", 0, 0, 0], ["Fe", "1c", 0.5, 0.5, 0], ["Ni", "1b", 0, 0, 0.5], ["Ni", "1d", 0.5, 0.5, 0.5], ["Ni", "2e", 0, 0.5, 0.5], ["Ni", "2f", 0, 0.5, 0], ["Ni", "8r", 0.2513, 0.2513, 0.253]], "relaxed_in": "r²SCAN", "starting_structure": "a calculated one from the Alexandria database"}, "values": {"magnetic_order": "ferromagnetic", "kind_of_order_is_decided_in_this_method": true, "net_moment_μB_per_formula_unit": 10.68, "magnetisation_T": 0.71, "site_moments_μB": {"W": -0.03, "Fe": 3.29, "Ni1": 0.9, "Ni2": 0.74, "Ni3": 0.74, "Ni4": 0.37, "Ni5": 0.55}, "spin_polarisation_at_fermi_level_percent": -76, "with_spin_orbit": {"sizes_of_spin_moments_μB": {"Fe": 3.29, "Ni": {"from": 0.38, "to": 0.9}}, "net_spin_moment_μB_per_formula_unit": 10.68}, "without_it_on_the_same_k_points": {"sizes_of_spin_moments_μB": {"Fe": 3.29, "Ni": {"from": 0.38, "to": 0.91}}, "net_spin_moment_μB_per_formula_unit": 10.71}, "list_of_orders": [{"order": "parallel spins", "energy_meV_per_magnetic_atom": 0}, {"order": "spins opposed in half of the Fe–Fe pairs at 4.99 Å and all at 7.01 Å", "energy_meV_per_magnetic_atom": 15.9}, {"order": "spins opposed in 1/4 of the Fe–Fe pairs at 4.99 Å and all at 7.01 Å", "energy_meV_per_magnetic_atom": 16.7}, {"order": "spins opposed in all of the Fe–Fe pairs at 4.99 Å and all at 7.01 Å", "energy_meV_per_magnetic_atom": 18.9}]}, "ground_state": {"method": "r²SCAN", "program": "dft", "energy_above_hull_meV_per_atom": 43}, "notes_on_the_results": {"notes": ["By their coarse meshes of k-points, the list's energies can be several meV off.", "The polarisation is averaged over about 0.1 eV, and is negative since it favours the minority spin.", "This is the lowest state found from nine collinear starts. The list's distances and energies, per magnetic atom, are from rougher runs with fewer k-points, on the structure relaxed from parallel spins. With the two compared states relaxed and with the full k-points, the best other state lies 16.1 meV per magnetic atom higher. The list leaves out further states, from +19.0 up. The atoms that count as magnetic here are all of the Fe and 6/7 of the Ni."]}}